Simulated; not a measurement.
{"formula": "Ti3MoIn2", "space_group": "Cmmm", "property": "Bader charges", "method": {"name": "r²SCAN, with Bader's analysis of the density", "program": "our DFT code", "known_error": "In our tests on over 100 crystals, our DFT code's and VASP's mean charges of an element differed by 0.01 e in the median, and by about 0.3 e at most, in perchlorates, where our DFT code's match a calculation with all the electrons."}, "notes": ["A Bader charge is not an oxidation state: in a salt it's usually smaller, and in an alloy it also counts how the atoms share the space.", "Our own script averages the atoms' charges, and gives any maximum of the density on a bond between two like atoms of a non-metal or metalloid to those atoms.", "Electrons between the atoms, as in an electride, count as an atom's unless the density has a maximum there."], "structure": {"cell": {"a": 4.662, "b": 13.908, "c": 6.584}, "sites": [["Ti", "4k", 0, 0, 0.2401], ["Ti", "8n", 0, 0.3246, 0.223], ["Mo", "4i", 0, 0.1634, 0], ["In", "2b", 0.5, 0, 0], ["In", "2c", 0.5, 0, 0.5], ["In", "4j", 0, 0.1646, 0.5]], "relaxed_in": "r²SCAN", "starting_structure": "a calculated one from the Alexandria database"}, "values": {"mean_charges_e": {"Ti": 1.04, "Mo": -1.29, "In": -0.91}, "mean_basin_volumes_Å3": {"Ti": 12.1, "Mo": 22.9, "In": 23.8}}, "ground_state": {"method": "r²SCAN", "program": "our DFT code", "energy_above_hull_meV_per_atom": 20, "magnetic_order": "none"}, "run_times": {"this_property": ["Our DFT code, r²SCAN single point with Bader charges (12 atoms, 432 k-points): 19 s on 16 vCPUs (AMD EPYC)."]}}